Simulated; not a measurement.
{"formula": "Ag2Nb4O11", "space_group": "R-3c", "property": "dielectric response", "method": {"name": "r²SCAN perturbation theory, at 0 K", "program": "dft", "known_error": "In our tests against measurements, in r²SCAN, electronic permittivities over 5, in transition metals' compounds, were typically 16% too high (12 crystals)."}, "notes": ["The indices and the reflectance, at normal incidence, hold well below the gap and above the vibrations, and the polarisability is by Clausius and Mossotti's relation. A single permittivity is a mean over directions, and the single index and the reflectance follow from the mean electronic permittivity. The principal indices are listed lowest first, and the birefringence is their spread.", "Tensors have x along a and y in the plane of a and b, and a Born tensor is that of the atom at its site's listed position, with a row for each direction of the field. An element's sites are numbered in the structure's order.", "The listed frequencies are harmonic, at Γ and transverse, with each degenerate set given once, and a negative one is imaginary. Stability away from Γ wasn't calculated.", "The remaining notes are on the crystal's structure and ground state.", "A measured crystal that otherwise matches it is reported with a distortion to a lower symmetry, which the calculated one lacks.", "r²SCAN puts Cu's and Ag's filled d levels too high, so such a compound's gap is typically 0.8 to 1.5 eV too narrow, and can close."], "structure": {"cell": {"a": 6.218, "c": 36.953}, "sites": [["Ag", "12c", 0, 0, 0.1702], ["Nb", "6b", 0, 0, 0], ["Nb", "18e", 0.3628, 0, 0.25], ["O", "12c", 0, 0, 0.0933], ["O", "18e", 0.7533, 0, 0.25], ["O", "36f", 0.0354, 0.2773, 0.531]], "relaxed_in": "r²SCAN", "starting_structure": "a calculated one from the Materials Project"}, "values": {"static_permittivity": null, "electronic_permittivity": 6.51, "ionic_permittivity": null, "refractive_index": 2.55, "principal_refractive_indices": [2.502, 2.502, 2.645], "birefringence": 0.142, "reflectance_below_the_gap": 0.191, "electronic_polarisability_Å3_per_formula_unit": 31.9, "static_permittivity_tensor": null, "electronic_permittivity_tensor": [[6.26, 0, 0], [0, 6.26, 0], [0, 0, 6.99]], "born_charges_e": [{"site": "Ag", "mean": 1.55, "tensor": [[1.55, 0.05, 0], [-0.05, 1.55, 0], [0, 0, 1.56]]}, {"site": "Nb1", "mean": 8.68, "tensor": [[7.58, 0.28, 0], [-0.28, 7.58, 0], [0, 0, 10.87]]}, {"site": "Nb2", "mean": 7.81, "tensor": [[7.01, 0, 0], [0, 8.24, 1.75], [0, 0.65, 8.19]]}, {"site": "O1", "mean": -2.98, "tensor": [[-3.73, -0.22, 0], [0.22, -3.73, 0], [0, 0, -1.48]]}, {"site": "O2", "mean": -3.12, "tensor": [[-2.28, 0, 0], [0, -5.83, 0.08], [0, -0.19, -1.25]]}, {"site": "O3", "mean": -3.32, "tensor": [[-1.68, 0.67, 0.84], [0.64, -2.96, -1.67], [0.87, -1.76, -5.31]]}], "infrared_active_frequencies_cm-1": [-126, -80, 50, 65, 67, 142, 157, 173, 181, 205, 229, 297, 303, 312, 338, 342, 352, 382, 389, 441, 478, 482, 571, 571, 649, 850], "permittivity_that_each_adds": null, "other_optical_frequencies_cm-1": [55, 56, 56, 61, 65, 73, 143, 152, 161, 171, 190, 200, 208, 212, 224, 247, 260, 286, 286, 287, 309, 339, 340, 382, 388, 394, 435, 451, 462, 467, 483, 484, 504, 573, 583, 652, 770, 846, 850, 850], "highest_polar_longitudinal_frequency_cm-1": 861}, "ground_state": {"method": "r²SCAN", "program": "dft", "energy_above_hull_meV_per_atom": 8, "magnetic_order": "none"}, "notes_on_the_results": {"notes": ["The static permittivity is too unsure to count as a result. A vibration at Γ is imaginary, at 126i cm⁻¹, so in r²SCAN the crystal would distort, unless zero-point motion or heat holds it. The ions' response holds only at a minimum. Moving the atoms along the vibration at 126i cm⁻¹ would lower the space group to R3c. From the electrons and the real vibrations alone, the static permittivity would be 53.1 in the plane of a and b and 21.1 along c, with a mean of 42.4. That leaves out a polar vibration that came out imaginary or at zero, so a real crystal's value may be far higher for a field along that vibration's dipole.", "The lowest optical vibration's kinetic energy is 57% O and 43% Nb, and the highest one's 91% O.", "By site, the lowest vibration's kinetic energy is 36% Nb1, 36% O3 and 13% O1.", "The structure's symmetry forbids piezoelectricity."]}, "run_times": {"this_property": ["r²SCAN DFPT Γ-point phonons, permittivity and Born charges with their ground state (34 atoms, 49 k-points, further k-points of its own for the field's response): 2.4 min on 16 vCPUs (Intel Xeon)."]}}